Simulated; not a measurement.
{"step": "AlCl2F* → AlCl2* + F*", "face": "Al₃Ta(110)", "about": "Part of a network of reactions for the thermal atomic layer deposition of Al3Ta on itself. The slab was cut from the crystal at rev-vdW-DF2's lattice (a = 3.846, c = 8.550 Å), and is 8.1 Å thick, with its lowest 57% of atoms held and Al outermost. In rev-vdW-DF2 it had the lowest surface energy of 23 endings of 9 low-index faces that aren't polar, each in its smallest cell, at chemical potentials midway between those of the film's equilibria with its two neighbouring solids. In rev-vdW-DF2's tests of this slab with Cl, CO and an adatom, a finer k-mesh than the energies' moved an energy of adsorption by up to 0.01 eV (0.7%), a wider cell (where the site was the same) by 0.01 eV (0.6%), and more held layers by 0.04 eV (2.3%), where the percentages are of those energies' mean size.", "method": "Plane-wave PAW DFT in our DFT code. rev-vdW-DF2 made the structures and vibrations, from starts that learned potentials proposed, and r²SCAN+rVV10, optB88-vdW and RPBE are single points on those structures. optB88-vdW is close kin to rev-vdW-DF2, so their agreement shows little, and RPBE has no dispersion, so it binds large fragments too weakly. A star marks what is adsorbed. Each fragment is alone in its cell on a clean face, where a film that grows is crowded and rough. Energies are electronic, with no zero-point energy unless they say so. The slab is Al66Ta18, with its lowest 48 atoms held, in a cell of 1.40 nm² by 25 Å, with a dipole correction. Its k-mesh is 2×2 shifted for structures and 3×3 for energies, which are extrapolated from a Gaussian smearing of 0.2 eV. Each energy had a search for lower electronic states. rev-vdW-DF2's also tested for a magnet, and the other methods have spin only where it found one. Wavenumbers are with the slab held still, so by the reduced mass the stretch of a bond to one of its atoms is too low, by up to about half where that atom is much the lighter. Reactants and products are each at their lowest found, and apart, from runs that aren't among those timed here. Free molecules and solids were relaxed in rev-vdW-DF2 too, in cells and meshes of their own, and each method has one cutoff for them and the slab. Atoms count as bonded within 1.22 times the sum of their covalent radii plus 0.1 Å, and hollows of different stacking aren't told apart.", "search": "The learned potential PET-MAD began 18 scans and 40 guesses with the bonds half made, and refined the lowest, which it also tried at 24 other places. Another learned potential climbed from 32 copies of the lowest tops. DFT tried 4 of the lowest paths, and a lower one may exist. Moves between sites and conformers are taken to be faster than the step. One calculator jumped between all these structures, which is the likely cause of any warning on its trajectory's energy.", "known_errors": ["Against 15 barriers of small molecules on Ru, Rh, Ir and NiAl, derived from measurements (three are those of functionals that match molecular beams, one of them RPBE), the mean absolute error was 0.41 eV (46% of the mean size) in rev-vdW-DF2, 0.50 (55%) in r²SCAN+rVV10, 0.35 (39%) in optB88-vdW and 0.16 (18%) in RPBE. On average rev-vdW-DF2 put the 7 from the gas 0.56 eV (77%) too low, the 5 splittings on the surface 0.29 eV (31%) too low and the 3 recombinations 0.28 eV (22%) too high. In rev-vdW-DF2, 29 differences between them of over 0.2 eV (0.87 on average) were 58% off, and 86% had the right sign. So rev-vdW-DF2 missed our pass mark (0.2 eV and 25%, with differences under 50% off and 85% right in sign). RPBE met it. Trends between faces are barely tested. No measured case had a halogen, a precursor or a large ligand, or was on Mo or a silicide.", "In all 26 whole reactions that were checked against tabulated enthalpies (of metal halides, carbonyls and RuO₄), all four methods put the way from the gaseous precursor to the film too far uphill, by a mean 1.6 to 1.9 eV a molecule (47% to 57% of the mean size). Their spread doesn't show this error, and how it's shared among the steps is unknown.", "A random 162 steps were searched again on PET-MAD alone, about three times as hard and from another seed. In rev-vdW-DF2 its top was over 0.1 eV lower (about 14% of a typical barrier) in 24, and that much higher in 11. Only 10 of the lower ones were converged saddles that lead to the products, and those were at most 0.5 eV lower.", "As a test of the program alone, VASP made r²SCAN+rVV10 single points on the same structures for 1099 steps of smaller fragments without spin. Its barriers differed from our DFT code's by a mean 0.004 eV (0.6% of their mean size), and by at most 0.03."], "outcome": "The top is a saddle that was converged on DFT's forces, with a negative curvature along its mode. DFT relaxations from its two sides gave the structures before and after it. Those could stop at 0.05 eV/Å, so either may be a shelf and no true minimum.", "top_above_the_reactants_eV": {"rev-vdW-DF2": 0.68, "r²SCAN+rVV10": 0.79, "optB88-vdW": 0.69, "RPBE": 0.67, "range": "0.12 eV, 17% of their mean size (0.11 eV without RPBE)"}, "top_above_the_free_molecule_eV": {"rev-vdW-DF2": -1.71, "r²SCAN+rVV10": -1.8, "optB88-vdW": -1.7, "RPBE": -0.94, "range": "0.86 eV, 56% of their mean size (0.10 eV without RPBE)", "signs": "agree"}, "reaction_energy_eV": {"rev-vdW-DF2": 0.73, "r²SCAN+rVV10": 0.84, "optB88-vdW": 0.75, "RPBE": 0.67, "range": "0.17 eV, 23% of their mean size (0.11 eV without RPBE)", "signs": "agree"}, "rates": {"about": "By transition-state theory, at kT/h over the highest in free energy of the top and the two sides, with no tunnelling, diffusion or count of equivalent paths. Where two fragments meet, a constant is per site, and is to be multiplied by both coverages. The adsorbate's atoms vibrate harmonically on a rigid slab, with imaginary modes and those under 50 cm⁻¹ raised to that, which understates the entropy of what is loosely bound.", "°C": [200, 300, 400], "forward": {"rev-vdW-DF2_zero_point_change_to_the_top_eV": -0.03, "rev-vdW-DF2_prefactor_over_the_top_at_300_°C_per_s": "1.1e+13", "log10_rate_constant_per_s": {"rev-vdW-DF2": [6.0, 7.3, 8.2], "r²SCAN+rVV10": [4.8, 6.4, 7.4], "optB88-vdW": [5.8, 7.2, 8.1], "RPBE": [6.2, 7.4, 8.3], "range": [1.4, 1.0, 0.9], "range_without_RPBE": [1.2, 0.9, 0.8]}}, "backward": {"rev-vdW-DF2_zero_point_change_to_the_top_eV": -0.01, "rev-vdW-DF2_prefactor_over_the_top_at_300_°C_per_s": "2.8e+12", "log10_rate_constant_per_s": {"rev-vdW-DF2": [13.0, 12.9, 12.9], "r²SCAN+rVV10": [13.0, 13.0, 12.9], "optB88-vdW": [13.0, 13.0, 13.0], "RPBE": [12.5, 12.5, 12.5], "range": [0.5, 0.5, 0.5], "range_without_RPBE": [0.0, 0.1, 0.1]}}, "from_the_gas": {"about": "Of an ideal gas that is trapped at every collision, and then either leaves or takes this step, on 15 sites a nm².", "collisions_per_site_and_s_at_10_Pa": [7500.0, 6800.0, 6300.0], "log10_chance_per_collision": {"rev-vdW-DF2": [0.0, 0.0, 0.0], "r²SCAN+rVV10": [0.0, 0.0, 0.0], "optB88-vdW": [0.0, 0.0, 0.0], "RPBE": [0.0, 0.0, 0.0], "range": [0.0, 0.0, 0.0], "range_without_RPBE": [0.0, 0.0, 0.0]}}}, "in_rev-vdW-DF2": {"apart": {"AlCl2F*": "Al to 4 Al and 1 Ta; Cl to 1 Al; F to 1 Al", "AlCl2*": "Al to 4 Al and 1 Ta; Cl to 1 Al", "F*": "F to 2 Al"}, "along_the_path": {"before": {"eV_against_the_top_on_the_structures_mesh": -0.67, "parting_Al1–F4_Å": 1.85, "bonded": "Al to 4 Al and 1 Ta; Cl to 1 Al; F to 1 Al"}, "top": {"eV_against_the_top_on_the_structures_mesh": 0.0, "parting_Al1–F4_Å": 2.55, "bonded": "Al to 4 Al and 1 Ta; Cl to 1 Al; F to 2 Al"}, "after": {"eV_against_the_top_on_the_structures_mesh": -0.03, "parting_Al1–F4_Å": 2.84, "bonded": "Al to 3 Al and 1 Ta; Cl to 1 Al; F to 2 Al"}}, "at_the_top": {"bonds_to_the_slab_Å": {"Al1–Ta(s)": [2.64], "Al1–Al(s)": [2.84, 2.92, 2.94, 3.11], "Cl2–Al(s)": [2.5], "F4–Al(s)": [1.84, 2.21]}, "own_bonds_Å": {"Al1–Cl2": 2.28, "Al1–Cl3": 2.15}, "bader_charge_e": -1.3, "bader_charges_e": {"Al1": 1.34, "Cl2": -0.86, "Cl3": -0.81, "F4": -0.97}, "work_function_eV": {"clean": 4.01, "with_it": 4.5}, "d_band_centre_of_the_bonded_atoms_when_clean_eV": 0.47, "largest_move_of_a_slab_atom_Å": 0.12, "wavenumbers_cm-1": "108i 47 57 63 110 139 147 177 212 358 394 481", "structure_Å": "Al1 0.00 0.00 1.41; Cl2 1.53 -1.32 2.47; Cl3 -1.48 0.38 2.92; F4 0.45 2.51 1.50; Ta(s) 0.18 0.10 -1.23; Al(s) -1.18 2.29 0.03; Al(s) 1.60 -2.07 0.09; Al(s) 1.61 2.31 0.08; Al(s) -1.21 -2.10 -0.07"}}, "notes": ["No barrier was sought between the gas and its adsorbed state.", "In rev-vdW-DF2, r²SCAN+rVV10, optB88-vdW the top lies below the reactants or the products, so the barrier is only the rise to the higher of those."], "run_times": ["a search for a fragment's poses with the learned potential PET-MAD (88 atoms): 327 s on 16 vCPUs (AMD EPYC).", "a search for a step's saddles with the learned potential PET-MAD (88 atoms): 427 s on 16 vCPUs (AMD EPYC).", "rev-vdW-DF2 search for a saddle and its ends in our DFT code, with the learned potential PET-MAD choosing the steps, 2 runs (88 atoms): 369 to 742 s each on 16 vCPUs (AMD EPYC, Intel Xeon).", "rev-vdW-DF2 relaxation of a slab in our DFT code (84 atoms): 35 s on 16 vCPUs (AMD EPYC).", "rev-vdW-DF2 single point on a slab in our DFT code, with a search for lower electronic states, 3 runs (84 to 88 atoms): 18 to 298 s each on 16 vCPUs (AMD EPYC, Intel Xeon).", "r²SCAN+rVV10 single point on a slab in our DFT code, with a search for lower electronic states, 2 runs (84 to 88 atoms): 126 to 144 s each on 16 vCPUs (AMD EPYC).", "optB88-vdW single point on a slab in our DFT code, with a search for lower electronic states, 2 runs (84 to 88 atoms): 29 to 95 s each on 16 vCPUs (AMD EPYC, Intel Xeon).", "RPBE single point on a slab in our DFT code, with a search for lower electronic states, 2 runs (84 to 88 atoms): 28 to 38 s each on 16 vCPUs (AMD EPYC).", "searches for saddles and their ends with a learned potential, and not DFT (88 atoms): 19 s on one shared H100.", "rev-vdW-DF2 force constants of an adsorbate by finite differences in our DFT code (88 atoms): 450 s on 16 vCPUs (AMD EPYC)."]}